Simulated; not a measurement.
{"formula": "Sc2MgAg", "space_group": "P4/mmm", "property": "Bader charges", "method": {"name": "r²SCAN, with Bader's analysis of the density", "program": "our DFT code", "known_error": "In our tests on over 100 crystals, our DFT code's and VASP's mean charges of an element differed by 0.01 e in the median, and by about 0.3 e at most, in perchlorates, where our DFT code's match a calculation with all the electrons."}, "notes": ["A Bader charge is not an oxidation state: in a salt it's usually smaller, and in an alloy it also counts how the atoms share the space.", "Our own script averages the atoms' charges, and gives any maximum of the density on a bond between two like atoms of a non-metal or metalloid to those atoms.", "Electrons between the atoms, as in an electride, count as an atom's unless the density has a maximum there."], "caution": "Some of these results are doubtful; see the notes after them.", "values": {"mean_charges_e": {"Sc": 1.29, "Mg": null, "Ag": -2.58}, "mean_basin_volumes_Å3": {"Sc": 14.4, "Mg": 13.0, "Ag": 37.4}, "electrons_outside_the_atoms_per_formula_unit": null}, "structure": {"cell": {"a": 4.883, "c": 3.546}, "sites": [["Sc", "2e", 0, 0.5, 0.5], ["Mg", "1a", 0, 0, 0], ["Ag", "1c", 0.5, 0.5, 0]], "relaxed_in": "r²SCAN", "starting_structure": "a calculated one from the Alexandria database"}, "ground_state": {"method": "r²SCAN", "program": "our DFT code", "energy_above_hull_meV_per_atom": 19, "magnetic_order": "none"}, "notes_on_the_results": {"notes": ["The density has maxima away from the nuclei, whose 0.66 electrons per formula unit belong to no atom.", "Some are so faint that a small change of the density could remove them. Mg has +0.67 e with them and about +0.01 without, so its charge is not settled.", "The basins leave out 6% of the cell, where the density is under 0.001 electrons per bohr³ or belongs to no atom.", "The remaining notes are on the crystal's structure and ground state.", "Another structure of this formula, one from Alexandria in space group P4/mmm too but with its atoms arranged differently, lies 8 meV per atom below the crystal."]}, "run_times": {"this_property": ["Our DFT code, r²SCAN single point with Bader charges (4 atoms, 2,560 k-points): 23 s on 4 vCPUs (AMD EPYC)."]}}